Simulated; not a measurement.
{"formula": "Rh2InSn2", "space_group": "Pmmn", "property": "plasma frequency and Fermi velocity", "method": {"name": "r²SCAN", "program": "The DFT code and BoltzTraP2 26.3.1", "known_error": "In our tests on 28 metals, its plasma frequencies missed the measured ones by 13% in the median and were mostly too high, most of all in the magnets Fe and FeSn, at 1.7 and 2.6 times the measured."}, "notes": ["BoltzTraP2 interpolated the bands from 3375 irreducible k-points. The sums over the Fermi surface are at 300 K, without spin–orbit coupling. The plasma frequency is Drude's, unscreened. All electrons are taken to have one mean free path λ, which isn't calculated. Correlations that make electrons heavier are left out."], "values": {"plasma_frequency_eV": 4.15, "rms_fermi_velocity_1e5_m_per_s": 5.67, "resistivity_times_mean_free_path_1e-16_ohm_m2": 18.3, "lowest_plasma_frequency_eV": 3.3, "highest_plasma_frequency_eV": 4.54, "resistivity_times_mean_free_path_along_best_axis_1e-16_ohm_m2": 15.6, "resistivity_times_mean_free_path_along_worst_axis_1e-16_ohm_m2": 25.9}, "structure": {"origin_choice": 2, "cell": {"a": 4.417, "b": 4.533, "c": 9.691}, "sites": [["Rh", "2a", 0.25, 0.25, 0.0078], ["Rh", "2a", 0.25, 0.25, 0.3331], ["In", "2b", 0.25, 0.75, 0.176], ["Sn", "2b", 0.25, 0.75, 0.4963], ["Sn", "2b", 0.25, 0.75, 0.8291]], "relaxed_in": "r²SCAN", "starting_structure": "a calculated one from the Alexandria database"}, "ground_state": {"method": "r²SCAN", "program": "dft", "energy_above_hull_meV_per_atom": 44, "magnetic_order": "none"}, "notes_on_the_results": {"notes": ["The plasma frequency is 4.54 eV along a, 4.48 along b and 3.30 along c, with a root mean square of 4.15. On their own k-mesh, these sums have 0.40 states per eV and atom at the Fermi level.", "The resistivity times λ is 15.6 × 10⁻¹⁶ Ω m² along a, 16.3 along b and 25.9 along c, with a harmonic mean of 18.3."]}, "run_times": {"this_property": ["r²SCAN single point with band energies, 11 runs (10 atoms, 252 k-points): from 11 s (bands at 198 k-points) to 30 s (bands at 1,125 k-points) on 16 vCPUs (AMD EPYC), summing to 4.0 min.", "BoltzTraP2, band interpolation and Boltzmann transport, 4 runs (10 atoms, 7 bands): from 6 s (82 irreducible k-points) to 13 s (1,265 irreducible k-points) on 4 vCPUs (AMD EPYC), summing to 31 s.", "BoltzTraP2, band interpolation and Boltzmann transport (10 atoms, 7 bands, 3,375 irreducible k-points): 36 s on 32 vCPUs (AMD EPYC).", "Together these used 85 vCPU-minutes."]}}